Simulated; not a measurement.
{"formula": "K2ReOBr5", "space_group": "I4mm", "property": "band gap", "method": {"name": "HSE06, without phonons or spin–orbit coupling, but for the values that name the coupling", "program": "dft", "known_error": "In our tests on 25 oxides of early transition metals to which it gave 2 to 4 eV, HSE06 missed the measured gap, mostly an edge of absorption, by 0.4 eV on average, and was usually too wide."}, "notes": ["The change that spin–orbit coupling makes to the gap is from HSE06 made self-consistent with it.", "Coordinates of k are in the reciprocal axes of the conventional cell."], "values": {"band_gap_eV": 2.2, "gap_type": "direct", "valence_top_at": "zone-boundary point k = (0.5, 0.5, 0)", "conduction_bottom_at": "zone-boundary point k = (0.5, 0.5, 0)", "least_direct_gap_eV": 2.2, "band_gap_with_spin_orbit_eV": 2.11, "gap_type_with_spin_orbit": "indirect", "least_direct_gap_with_spin_orbit_eV": 2.23}, "structure": {"cell": {"a": 7.535, "c": 9.045}, "sites": [["K", "4b", 0, 0.5, 0], ["Re", "2a", 0, 0, 0.2247], ["O", "2a", 0, 0, 0.0395], ["Br", "2a", 0, 0, 0.5115], ["Br", "8c", 0.2375, 0.2375, 0.2488]], "relaxed_in": "r²SCAN+rVV10", "starting_structure": "a calculated one from the Alexandria database"}, "ground_state": {"method": "r²SCAN+rVV10", "program": "dft", "energy_above_hull_meV_per_atom": 68, "band_gap_eV": 1.03, "band_gap_with_spin_orbit_eV": 0.93, "magnetic_order": "none"}, "notes_on_the_results": {"notes": ["The conduction bands are as low at Γ, to within 0.01 eV."]}, "run_times": {"this_property": ["HSE06 single point with band energies, 2 runs (9 atoms): 10 s (16 k-points, bands at 1 k-point) and 29 s (75 k-points, bands at 5 k-points) on 16 vCPUs (Intel Xeon).", "HSE06+SOC single point with band energies (9 atoms, 16 k-points, bands at 1 k-point): 86 s on 16 vCPUs (Intel Xeon).", "Together these used 33 vCPU-minutes."]}}